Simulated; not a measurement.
{"formula": "CuAg12In3", "space_group": "P4/mmm", "property": "relaxed structure and formation energy", "method": {"name": "r²SCAN", "program": "dft", "known_error": "On alloys and other crystals with few anions or none in our tests, it missed measured formation enthalpies by 0.05 eV per atom and volumes by 1.5% on average. Its competing phases and elements may have used any of our builds. Put on one zero, their energies agreed within 0.13 meV per atom in nine of ten, but about one magnetic run in fifty ended in another state."}, "notes": ["A learned potential took the relaxation's first steps, and DFT finished it. No distortion of lower symmetry was looked for, except any that an order of spins or orbitals brings, so the crystal may be unstable against one.", "The hull is built from a list of measured and predicted phases of these elements, in the same method. Most of those were relaxed by a learned potential and then loosely by DFT, which in a few left the potential's cell as it was.", "In our tests the cohesive energies of 22 transition metals missed by 0.4 eV per atom on average, and a compound carries its elements' errors in proportion.", "The states at the Fermi level are averaged over about 0.1 eV.", "A label such as Ag1 counts that element's sites, in the structure's order.", "The formation energy is relative to fcc Cu, fcc Ag and tetragonal In.", "Our list of phases has no other structure of this formula, so none was compared."], "structure": {"cell": {"a": 4.17, "c": 16.317}, "sites": [["Cu", "1a", 0, 0, 0], ["Ag", "1c", 0.5, 0.5, 0], ["Ag", "1d", 0.5, 0.5, 0.5], ["Ag", "2h", 0.5, 0.5, 0.2426], ["Ag", "4i", 0, 0.5, 0.1141], ["Ag", "4i", 0, 0.5, 0.3711], ["In", "1b", 0, 0, 0.5], ["In", "2g", 0, 0, 0.2417]], "relaxed_in": "r²SCAN", "before_relaxation": {"source": "a calculated one from the Alexandria database", "space_group": "P4/mmm", "cell": {"a": 4.189, "c": 16.881}, "sites": [["Cu", "1a", 0, 0, 0], ["Ag", "1c", 0.5, 0.5, 0], ["Ag", "1d", 0.5, 0.5, 0.5], ["Ag", "2h", 0.5, 0.5, 0.2436], ["Ag", "4i", 0, 0.5, 0.1141], ["Ag", "4i", 0, 0.5, 0.371], ["In", "1b", 0, 0, 0.5], ["In", "2g", 0, 0, 0.2419]]}}, "values": {"formation_energy_eV_per_atom": -0.008, "energy_above_hull_meV_per_atom": 35, "cohesive_energy_eV_per_atom": 2.85, "band_gap_eV": 0.0, "states_at_fermi_level_per_eV_per_atom": 0.26, "unenhanced_sommerfeld_coefficient_mJ_per_K2_per_mol_of_atoms": 0.62, "density_g_per_cm3": 9.96, "volume_Å3_per_atom": 17.74, "magnetic_order": "none", "dimensions_of_bonding": 3, "is_polar": false, "nearest_neighbours_Å": {"Ag–Ag": 2.8, "Cu–Ag": 2.8, "Ag–In": 2.95}, "neighbours": {"Cu": "12 Ag (8 at 2.80 and 4 at 2.95 Å) [cuboctahedron]", "Ag1": "8 Ag at 2.80 Å and 4 Cu at 2.95 Å [cuboctahedron]", "Ag2, Ag3 and Ag5": "4 In at 2.95 to 2.97 Å and 8 Ag at 2.95 to 2.96 Å [cuboctahedron]", "Ag4": "2 Cu at 2.80 Å, 8 Ag (2 at 2.80, 4 at 2.95 and 2 at 2.96 Å) and 2 In at 2.95 Å [cuboctahedron]", "In1 and In2": "12 Ag at 2.95 to 2.97 Å [cuboctahedron]"}, "shortest_distances_of_other_pairs_Å": {"Cu–In": 3.94}, "lowest_mixture_of_other_formulas": [{"formula": "Ag5In", "space_group": "C2/m", "share_of_atoms": 0.562, "formation_energy_eV_per_atom": -0.04, "structure_is_from": "Alexandria"}, {"formula": "Ag3In", "space_group": "Pmmn", "share_of_atoms": 0.375, "formation_energy_eV_per_atom": -0.054, "structure_is_by_analogy": true}, {"formula": "Cu", "share_of_atoms": 0.062}], "energy_above_that_mixture_meV_per_atom": 35}, "notes_on_the_results": {"notes": ["The relaxed crystal is itself among the listed phases, one from Alexandria.", "No lower state came from starting with parallel spins."]}, "run_times": {"relaxation_and_ground_state": ["The learned potential PET-MAD, first guess at the structure, which DFT may not use (16 atoms): 11 s on 4 vCPUs (AMD EPYC).", "r²SCAN single point, 4 runs (16 atoms): from 17 s (144 k-points, light settings) to 30 s (144 k-points, spin-polarised, light settings) on 4 vCPUs (Intel Xeon), summing to 93 s.", "r²SCAN single point (16 atoms, 768 k-points): 19 s on 16 vCPUs (Intel Xeon).", "r²SCAN relaxation, 2 runs (16 atoms, 5 steps): 17 s (243 k-points) and 46 s (768 k-points) on 16 vCPUs (Intel Xeon).", "r²SCAN single point with band energies (16 atoms, 196 k-points, bands at 102 k-points): 19 s on 16 vCPUs (Intel Xeon).", "Together these used 34 vCPU-minutes."]}}